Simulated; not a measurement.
{"series": "Capture at the (+2/+1) level of Hg on a cation's site, in several hosts", "what_changes": "the host", "about": "These values are gathered from the members' own records, and the series may have further members that aren't given here. A pair of members is compared in the methods that have both. The methods disagree on it if two put it in opposite orders, each by more than any stated margin, and it's otherwise too close to tell if one is within that margin. Signs are counted likewise. A percentage is null where the mean size is within the margin. Agreement between methods doesn't show that they're right.", "quantities": [{"quantity": "the level above the valence band, in eV", "methods_and_checks": ["DFT, in supercells of 120 to 224 sites, with the screened hybrid HSE06, r²SCAN with 1/ε∞ of exact exchange (DD-r²SCAN), the middle-range hybrid HISS and plain r²SCAN. Each has its own band edges and its own curves, along the line between the two charges' minima. A small v is a vacancy. HSE06's levels passed their lab check, missing 55 measured ones, mostly in Si, Ge and GaN, by 0.13 eV on average (10% of the gap), while HISS's and r²SCAN's failed it. HSE06's differences within a host missed by 0.14 eV, nearly their own mean size, its only three in oxides were about 0.4 eV too shallow, and no gate oxide or silicon nitride was checked."], "members": [{"member": "Hg_Ti in tetragonal SrTiO₃", "note": "+1 is never the stable charge. Its own record has further notes.", "HSE06": 1.12, "DD-r²SCAN": 1.28, "HISS": 1.49, "r²SCAN": 0.63}, {"member": "Hg_Ti in rutile TiO₂", "note": "+1 is never the stable charge. Its own record has further notes.", "HSE06": 0.91, "DD-r²SCAN": 0.95, "HISS": 1.3, "r²SCAN": 0.41}, {"member": "Hg_Ge in rutile GeO₂", "note": "Its own record has further notes. It's outside the gap in r²SCAN.", "HSE06": 0.05, "DD-r²SCAN": 0.47, "HISS": 0.43, "r²SCAN": -0.5}, {"member": "Hg_Zr in monoclinic ZrO₂", "note": "Its own record has further notes. Its +1 is a form that was reached from a neighbouring charge, 0.21 eV (4% of the gap) under the search's, and other members may have such a form uncounted.", "HSE06": 0.63, "DD-r²SCAN": 0.9, "HISS": 0.98, "r²SCAN": 0.11}, {"member": "Hg_Hf in monoclinic HfO₂", "HSE06": 0.91, "DD-r²SCAN": 1.25, "HISS": 1.33, "r²SCAN": 0.35}, {"member": "Hg_Mg in rock-salt MgO", "note": "It's outside the gap in r²SCAN.", "HSE06": 0.5, "DD-r²SCAN": 1.41, "HISS": 0.92, "r²SCAN": -0.04}, {"member": "Hg_Al in α-Al₂O₃", "note": "It's outside the gap in r²SCAN.", "HSE06": 0.34, "DD-r²SCAN": 1.03, "HISS": 0.69}]}, {"quantity": "the mean of the two charges' relaxation energies, in eV", "methods_and_checks": ["DFT, in supercells of 120 to 224 sites, with the screened hybrid HSE06, r²SCAN with 1/ε∞ of exact exchange (DD-r²SCAN), the middle-range hybrid HISS and plain r²SCAN. Each has its own band edges and its own curves, along the line between the two charges' minima. A small v is a vacancy. These missed their lab check: 20 in HSE06, mostly in GaN, were too large by 0.17 eV on average (53% of their mean), as an offset and not a factor, though changes within a host were good to 28%."], "members": [{"member": "Hg_Ti in tetragonal SrTiO₃", "note": "+1 is never the stable charge. Its own record has further notes.", "HSE06": 1.18, "DD-r²SCAN": 1.17, "HISS": 1.34, "r²SCAN": 0.94}, {"member": "Hg_Ti in rutile TiO₂", "note": "+1 is never the stable charge. Its own record has further notes.", "HSE06": 1.01, "DD-r²SCAN": 0.96, "HISS": 1.15, "r²SCAN": 0.78}, {"member": "Hg_Ge in rutile GeO₂", "note": "Its own record has further notes.", "HSE06": 0.84, "DD-r²SCAN": 0.9, "HISS": 1.0, "r²SCAN": 0.57}, {"member": "Hg_Zr in monoclinic ZrO₂", "note": "Its own record has further notes. Its +1 is a form that was reached from a neighbouring charge, 0.21 eV (4% of the gap) under the search's, and other members may have such a form uncounted.", "HSE06": 1.04, "DD-r²SCAN": 1.08, "HISS": 1.23, "r²SCAN": 0.78}, {"member": "Hg_Hf in monoclinic HfO₂", "HSE06": 1.13, "DD-r²SCAN": 1.17, "HISS": 1.29, "r²SCAN": 0.9}, {"member": "Hg_Mg in rock-salt MgO", "note": "r²SCAN's rests on an extended curve.", "HSE06": 1.0, "DD-r²SCAN": 1.11, "HISS": 1.12, "r²SCAN": 0.82}, {"member": "Hg_Al in α-Al₂O₃", "note": "r²SCAN's rests on an extended curve.", "HSE06": 1.0, "DD-r²SCAN": 1.13, "HISS": 1.19, "r²SCAN": 0.73}], "agreement": {"margin": 0.03, "all methods": {"on_each_member's_sign": {"agree": 7, "disagree": 0}, "on_each_pair's_order": {"agree": 14, "disagree": 4, "too_close_to_tell": 3}}, "DD-r²SCAN against HSE06": {"on_each_member's_sign": {"agree": 7, "disagree": 0}, "on_each_pair's_order": {"agree": 14, "disagree": 1, "too_close_to_tell": 6}, "mean_difference": 0.0457, "mean_absolute_difference_as_percent_of_the_mean_size": 6.1, "mean_absolute_difference_in_changes_between_members_as_percent_of_their_mean_size": 60.6}, "HISS against HSE06": {"on_each_member's_sign": {"agree": 7, "disagree": 0}, "on_each_pair's_order": {"agree": 17, "disagree": 0, "too_close_to_tell": 4}, "mean_difference": 0.16, "mean_absolute_difference_as_percent_of_the_mean_size": 15.6, "mean_absolute_difference_in_changes_between_members_as_percent_of_their_mean_size": 23.5}, "r²SCAN against HSE06": {"on_each_member's_sign": {"agree": 7, "disagree": 0}, "on_each_pair's_order": {"agree": 16, "disagree": 1, "too_close_to_tell": 4}, "mean_absolute_difference_as_percent_of_the_mean_size": 23.3, "mean_absolute_difference_in_changes_between_members_as_percent_of_their_mean_size": 28.8}}}, {"quantity": "the classical barrier to capturing an electron, in eV, where the level is in the gap and the curves give one under 2.5", "methods_and_checks": ["DFT, in supercells of 120 to 224 sites, with the screened hybrid HSE06, r²SCAN with 1/ε∞ of exact exchange (DD-r²SCAN), the middle-range hybrid HISS and plain r²SCAN. Each has its own band edges and its own curves, along the line between the two charges' minima. A small v is a vacancy. These missed their lab check: half of 16 in HSE06 were 0.12 to 2.3 eV where the measured activation energy is under 0.09, so a high one doesn't show that the real capture is slow."], "members": [{"member": "Hg_Ti in tetragonal SrTiO₃", "note": "+1 is never the stable charge. Its own record has further notes. DD-r²SCAN's rests on an extended curve.", "r²SCAN": 0.08}, {"member": "Hg_Ti in rutile TiO₂", "note": "+1 is never the stable charge. Its own record has further notes."}, {"member": "Hg_Ge in rutile GeO₂", "note": "Its own record has further notes. HSE06's rests on an extended curve."}, {"member": "Hg_Zr in monoclinic ZrO₂", "note": "Its own record has further notes. Its +1 is a form that was reached from a neighbouring charge, 0.21 eV (4% of the gap) under the search's, and other members may have such a form uncounted. HSE06's is over 2.5. r²SCAN's rests on an extended curve."}, {"member": "Hg_Hf in monoclinic HfO₂", "note": "HSE06's is over 2.5."}, {"member": "Hg_Mg in rock-salt MgO", "note": "HSE06's is over 2.5."}, {"member": "Hg_Al in α-Al₂O₃", "note": "HSE06's is over 2.5."}]}, {"quantity": "the classical barrier to capturing a hole, in eV, where the level is in the gap and the curves give one under 2.5", "methods_and_checks": ["DFT, in supercells of 120 to 224 sites, with the screened hybrid HSE06, r²SCAN with 1/ε∞ of exact exchange (DD-r²SCAN), the middle-range hybrid HISS and plain r²SCAN. Each has its own band edges and its own curves, along the line between the two charges' minima. A small v is a vacancy. These missed their lab check: half of 16 in HSE06 were 0.12 to 2.3 eV where the measured activation energy is under 0.09, so a high one doesn't show that the real capture is slow."], "members": [{"member": "Hg_Ti in tetragonal SrTiO₃", "note": "+1 is never the stable charge. Its own record has further notes.", "HSE06": 0.0, "DD-r²SCAN": 0.01, "HISS": 0.01, "r²SCAN": 0.02}, {"member": "Hg_Ti in rutile TiO₂", "note": "+1 is never the stable charge. Its own record has further notes. DD-r²SCAN's rests on an extended curve.", "HSE06": 0.0, "DD-r²SCAN": 0.0, "HISS": 0.01, "r²SCAN": 0.04}, {"member": "Hg_Ge in rutile GeO₂", "note": "Its own record has further notes.", "DD-r²SCAN": 0.05, "HISS": 0.08}, {"member": "Hg_Zr in monoclinic ZrO₂", "note": "Its own record has further notes. Its +1 is a form that was reached from a neighbouring charge, 0.21 eV (4% of the gap) under the search's, and other members may have such a form uncounted.", "HSE06": 0.03, "DD-r²SCAN": 0.0, "HISS": 0.01}, {"member": "Hg_Hf in monoclinic HfO₂", "HSE06": 0.01, "DD-r²SCAN": 0.01, "HISS": 0.0, "r²SCAN": 0.08}, {"member": "Hg_Mg in rock-salt MgO", "HSE06": 0.06, "DD-r²SCAN": 0.04, "HISS": 0.01}, {"member": "Hg_Al in α-Al₂O₃", "note": "HISS's rests on an extended curve.", "DD-r²SCAN": 0.0, "HISS": 0.05}]}]}